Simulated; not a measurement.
{"formula": "Mg2Ir6B", "space_group": "Fm-3m", "property": "relaxed structure and formation energy", "method": {"name": "r²SCAN", "program": "our DFT code", "known_error": "On alloys and other crystals with few anions or none in our tests, it missed measured formation enthalpies by 0.05 eV per atom and volumes by 1.5% on average. Its competing phases and elements may have used any of our builds. Put on one zero, their energies agreed within 0.13 meV per atom in nine of ten, but about one magnetic run in fifty ended in another state."}, "notes": ["A learned potential took the relaxation's first steps, and DFT finished it. No distortion of lower symmetry was looked for, except any that an order of spins or orbitals brings, so the crystal may be unstable against one.", "The values with spin–orbit coupling rest on a further run, with no atom moved. All the others leave it out. In our tests on six compounds, our DFT code and VASP differed by 0.01 eV per atom on average in the coupling's effect on the formation energy.", "The hull is built from a list of measured and predicted phases of these elements, in the same method. Most of those were relaxed by a learned potential and then loosely by DFT, which in a few left the potential's cell as it was.", "In our tests the cohesive energies of 22 transition metals missed by 0.4 eV per atom on average, and a compound carries its elements' errors in proportion.", "The states at the Fermi level are averaged over about 0.1 eV.", "The formation energy is relative to hcp Mg, fcc Ir and α-rhombohedral B.", "Our list of phases has no other structure of this formula, so none was compared."], "structure": {"cell": {"a": 7.948}, "sites": [["Mg", "8c", 0.25, 0.25, 0.25], ["Ir", "24e", 0.2603, 0, 0], ["B", "4a", 0, 0, 0]], "relaxed_in": "r²SCAN", "before_relaxation": {"source": "a calculated one from the Alexandria database", "space_group": "Fm-3m", "cell": {"a": 8.015}, "sites": [["Mg", "8c", 0.25, 0.25, 0.25], ["Ir", "24e", 0.2605, 0, 0], ["B", "4a", 0, 0, 0]]}}, "values": {"formation_energy_eV_per_atom": -0.308, "energy_above_hull_meV_per_atom": 43, "cohesive_energy_eV_per_atom": 6.13, "band_gap_eV": 0.0, "states_at_fermi_level_per_eV_per_atom": 0.71, "unenhanced_sommerfeld_coefficient_mJ_per_K2_per_mol_of_atoms": 1.68, "density_g_per_cm3": 16.04, "volume_Å3_per_atom": 13.95, "magnetic_order": "none", "formation_energy_with_spin_orbit_eV_per_atom": -0.294, "band_gap_with_spin_orbit_eV": 0.0, "states_at_fermi_level_with_spin_orbit_per_eV_per_atom": 0.79, "dimensions_of_bonding": 3, "is_polar": false, "nearest_neighbours_Å": {"Ir–B": 2.07, "Mg–Ir": 2.81}, "neighbours": {"Mg": "12 Ir at 2.81 Å [cuboctahedron]", "Ir": "1 B at 2.07 Å, 8 Ir (4 at 2.69 and 4 at 2.93 Å) and 4 Mg at 2.81 Å", "B": "6 Ir at 2.07 Å [BIr₆ octahedron]"}, "shortest_distances_of_other_pairs_Å": {"Mg–Mg": 3.97}, "lowest_mixture_of_other_formulas": [{"formula": "Mg6Ir11B6", "space_group": "Pmmm", "share_of_atoms": 0.426, "formation_energy_eV_per_atom": -0.522, "structure_is_by_analogy": true}, {"formula": "MgIr3", "space_group": "Imm2", "share_of_atoms": 0.315, "formation_energy_eV_per_atom": -0.28, "structure_is_by_analogy": true}, {"formula": "MgIr7", "space_group": "Fm-3m", "share_of_atoms": 0.259, "formation_energy_eV_per_atom": -0.155, "structure_is_from": "Alexandria"}], "energy_above_that_mixture_meV_per_atom": 43}, "notes_on_the_results": {"notes": ["The relaxed crystal is itself among the listed phases, one from Alexandria.", "No lower state came from starting with parallel spins."]}, "run_times": {"relaxation_and_ground_state": ["The learned potential PET-MAD, first guess at the structure, which DFT may not use (9 atoms): 15 s on 4 vCPUs (Intel Xeon).", "Our DFT code, r²SCAN single point, 5 runs (9 atoms): from 4 s (7×7×7 k-mesh, light settings) to 17 s (4×4×4 k-mesh, spin-polarised) on 4 vCPUs, summing to 39 s.", "Our DFT code, r²SCAN relaxation (9 atoms, 7×7×7 k-mesh, 4 steps): 8 s on 4 vCPUs (Intel Xeon 6975P-C).", "Our DFT code, r²SCAN single point with band energies (9 atoms, 7×7×7 k-mesh, bands at 72 k-points): 26 s on 4 vCPUs (AMD EPYC 7R43).", "Our DFT code, r²SCAN single point with density of states (9 atoms, 5×5×5 k-mesh, 10×10×10 k-mesh for the density of states): 6 s on 4 vCPUs (Intel Xeon 6975P-C).", "Our DFT code, r²SCAN+SOC single point with density of states (9 atoms, 5×5×5 k-mesh, 10×10×10 k-mesh for the density of states): 6 s on 16 vCPUs (AMD EPYC).", "Together these used 7.9 vCPU-minutes."]}}